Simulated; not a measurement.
{"property": "charge levels of a point defect", "host": "wurtzite AlN", "formula": "AlN", "space_group": "P6_3mc", "defect": "Mn on a site of Al", "symbol": "Mn_Al", "method": "The defects' values and the gaps are calculated by DFT, and not measured. The main ones are the hybrid HSE06's, with PBE0's and r²SCAN's beside them where those were obtained. The program is the DFT code, a plane-wave PAW code, at 420 eV, with one mean-value k-point in each supercell. In every functional the cell is held at r²SCAN's lattice, and the host's sites and the distances between them are r²SCAN's. At each charge r²SCAN relaxed many starts in the small cell (sites, bonds made or broken, spins and random moves), and the best of those in the main cell. HSE06 then relaxed the best few at the charges that might be stable, with further starts where a carrier might settle on one atom. PBE0, whose gap is wider, relaxed HSE06's lowest states again. Charged cells have Kumagai and Oba's correction (Phys. Rev. B 89, 195205), by our own code, with the static permittivity. Band edges are the perfect crystal's in the same functional, a hybrid's from a coarse mesh plus r²SCAN's change to a fine one, and they aren't shifted to the measured gap. As a check of the size, r²SCAN's lowest structures were relaxed again in the large cell. There is no spin–orbit coupling, dispersion term or vibrational energy. Each run's spin is collinear and fixed. Open shells with no net spin were tried only on dangling bonds in a covalent crystal, or where some moments had turned over by themselves. Holes on separate anions were mostly tried only with parallel spins, so their net spin is undecided.", "known_error": "Against 60 measured levels of pairs, most of them in Si and none a deep one in an oxide, this method's HSE06 missed by 0.09 eV on average and by at most 0.42, so close levels or spins may be in the wrong order, and 14 of the 60 came out metastable or at or beyond a band's edge. Against 18 measured binding energies HSE06 missed by 0.21 eV on average and by at most 0.74, nearly always binding too strongly. Other functionals' values weren't checked against measurements. Levels in wide-gap oxides and nitrides are probably less sure, since they move with the share of exact exchange. The large cell moved about 95% of r²SCAN's levels and bindings by 0.09 eV or less, though it tends to move a layered host's further. Searching 61 defects again, with three times the random moves, found a lower state in HSE06 for 5 of them, by 0.2 to 0.5 eV, and at 7 of 183 stable charges.", "definitions": "Each charge has the lowest sites, shape and spin that were found for it, so a level may join states on unlike sites. Levels are thermodynamic. Stable charges, structures and unlabelled values are HSE06's. A level at or just beyond an edge is of a localised state, and may lie inside the real gap, above all where HSE06's is too narrow. Another functional's values are for the same charges, from its own valence band, and may lie outside its own gap. They're left out where no such state was obtained in it, or its lowest isn't counted. A state isn't counted if a carrier has over 30% of its weight spread on the far half of the atoms, so shallow, hydrogen-like levels are missing, and such a donor or acceptor shows as charged across the gap. Nor is one in which the host breaks down at an extreme charge, by joining its anions with more holes than the parts bring or by further atoms leaving their sites, though most that have a milder charge's shape do count, as do most pairs with v_O at +2. Such states weren't searched in full. A state's energy is its cell's less the perfect cell's, with its electrons exchanged at the valence band's top and no reservoir for its atoms. Its nearest atoms are in Å from its middle. An atom's moment is the spin in its share of the cell, which can be a neighbour's dangling bond's. A small v is a vacancy.", "notes_with_values_in_HSE06_unless_they_name_another_method": [], "band_gap_eV": {"HSE06": 5.6, "PBE0": 6.32, "r2SCAN": 4.88}, "stable_charges_in_HSE06": [2, 1, 0, -1], "charge_transition_levels": [{"transition": "(+2/+1)", "above_valence_band_eV": {"HSE06": 0.71, "PBE0": 1.08, "r2SCAN": 0.6, "r2SCAN_in_the_large_cell": 0.6}, "below_conduction_band_in_HSE06_eV": 4.89}, {"transition": "(+1/0)", "above_valence_band_eV": {"HSE06": 1.32, "PBE0": 1.69, "r2SCAN": 1.22, "r2SCAN_in_the_large_cell": 1.21}, "below_conduction_band_in_HSE06_eV": 4.28}, {"transition": "(0/-1)", "above_valence_band_eV": {"HSE06": 2.3, "PBE0": 2.67, "r2SCAN": 2.08, "r2SCAN_in_the_large_cell": 2.08}, "below_conduction_band_in_HSE06_eV": 3.3}], "states": [{"method": "HSE06", "charge": 2, "stable_for_fermi_levels_eV": [0.0, 0.71], "net_spin_μB": 2, "structure": "One Mn lies on a 4-fold site of Al, with 4 N at 1.79 to 1.81 Å. Its largest moments, in μB, are 2.14 on Mn.", "energy_eV": {"HSE06": -3358.704}, "of_which_Kumagai_Oba_correction_eV": 0.927, "nearest_atoms": ["Mn 0.00 0.00 0.00", "N -1.48 -0.85 -0.54", "N 1.48 -0.85 -0.54", "N 0.00 1.71 -0.54", "N 0.00 0.00 1.81"]}, {"method": "HSE06", "charge": 1, "stable_for_fermi_levels_eV": [0.71, 1.32], "net_spin_μB": 3, "structure": "One Mn lies on a 4-fold site of Al, with 4 N at 1.86 to 1.90 Å. Its largest moments, in μB, are 3.00 on Mn.", "energy_eV": {"HSE06": -3357.993}, "of_which_Kumagai_Oba_correction_eV": 0.267, "nearest_atoms": ["Mn 0.00 0.00 0.00", "N -1.55 -0.90 -0.53", "N -0.01 -0.01 1.87", "N 1.54 -0.97 -0.53", "N -0.06 1.82 -0.53"], "next_state_found": {"method": "HSE06", "higher_by_eV": {"HSE06": 1.62}, "net_spin_μB": 5, "structure": "One Mn lies on a 4-fold site of Al, with 4 N at 1.90 to 2.36 Å. Its largest moments, in μB, are 3.86 on Mn and 0.76 on N."}}, {"method": "HSE06", "charge": 0, "stable_for_fermi_levels_eV": [1.32, 2.3], "net_spin_μB": 4, "structure": "One Mn lies on a 4-fold site of Al, with 4 N at 1.91 to 1.99 Å. Its largest moments, in μB, are 3.74 on Mn.", "energy_eV": {"HSE06": -3356.672}, "of_which_Kumagai_Oba_correction_eV": 0, "nearest_atoms": ["Mn 0.00 0.00 0.00", "N 0.00 0.00 1.91", "N -1.64 -0.95 -0.57", "N 0.00 1.90 -0.57", "N 1.65 -0.95 -0.57"]}, {"method": "HSE06", "charge": -1, "stable_for_fermi_levels_eV": [2.3, 5.6], "net_spin_μB": 5, "structure": "One Mn lies on a 4-fold site of Al, with 4 N at 2.06 to 2.08 Å. Its largest moments, in μB, are 4.50 on Mn.", "energy_eV": {"HSE06": -3354.376}, "of_which_Kumagai_Oba_correction_eV": 0.137, "nearest_atoms": ["Mn 0.00 0.00 0.00", "N -1.69 -0.98 -0.66", "N 1.69 -0.98 -0.66", "N 0.00 1.95 -0.65", "N 0.00 0.00 2.08"]}, {"method": "HSE06", "charge": -2, "stable_for_fermi_levels_eV": null, "net_spin_μB": 4, "structure": "One Mn lies on a 4-fold site of Al, with 4 N at 2.05 to 2.23 Å. Its largest moments, in μB, are 4.10 on Mn.", "energy_eV": {"HSE06": -3348.084}, "of_which_Kumagai_Oba_correction_eV": 0.675}], "search": {"charges_tried": [-2, -1, 0, 1, 2, 3, 4], "r2SCAN_relaxations_in_the_small_cell": 398, "r2SCAN_relaxations_in_the_main_cell": 24, "HSE06_relaxations": 13}, "host_crystal": {"lattice": "relaxed in r²SCAN", "primitive_cell_Å": ["3.1066 0.0000 0.0000", "-1.5533 2.6904 0.0000", "0.0000 0.0000 4.9785"], "atoms_Å": ["Al 0.0000 1.7936 0.0010", "Al 1.5533 0.8968 2.4902", "N 0.0000 1.7936 1.9008", "N 1.5533 0.8968 4.3900"], "static_permittivity_in_r2SCAN_xx_yy_zz": [7.7, 7.7, 9.1], "supercells": {"small": {"atoms": 72, "nearest_image_Å": 9.6}, "main": {"atoms": 160, "nearest_image_Å": 12.4, "matrix": [[-4, 0, 0], [1, -2, 2], [2, 5, 0]], "k_point": [0.188, 0.145, 0.25]}, "large": {"atoms": 320, "nearest_image_Å": 15.9}}}, "run_times": ["search of many r²SCAN relaxations, four at a time, in the small cell, 7 runs (72 atoms): 343 to 1,127 s each on 16 vCPUs (AMD EPYC).", "r²SCAN relaxation, in the main cell, 25 runs: 26 to 267 s each on 8 vCPUs (AMD EPYC, Intel Xeon).", "HSE06 band edges, in the primitive cell (4 atoms): 8 s on 32 vCPUs (AMD EPYC).", "r²SCAN band edges, in the primitive cell, 2 runs (4 atoms): 6 to 10 s each on 32 vCPUs (AMD EPYC).", "HSE06 relaxation, in the main cell, 14 runs: 5 to 16 s each on one H100.", "r²SCAN relaxation, in the large cell: 29 s on 32 vCPUs (AMD EPYC).", "r²SCAN relaxation, in the large cell, 5 runs: 6 to 8 s each on one H100.", "PBE0 relaxation, in the main cell, 6 runs: 4 to 8 s each on one H100.", "PBE0 band edges, in the primitive cell (4 atoms): 9 s on 32 vCPUs (AMD EPYC)."]}